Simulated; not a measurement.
{"material": "amorphous Nb₂O₅", "defect": "Ag in place of Nb", "method": "These results are calculated by density functional theory, in the hybrid HSE06 unless a key names another functional. The film is modelled by 6 periodic cells, with no surface, which were chosen from 8 for a low energy and a wide gap. First the learned potential PET-MAD-S 1.6 quenched them from the melt at about 60 K/ps, with springs to keep hot anions from pairing. r²SCAN then aged each by keeping whichever of over 100 local disturbances lowered it, and r²SCAN+rVV10 relaxed it to zero stress. Plain r²SCAN then relaxed its atoms once more. Each site is a random Nb atom of a cell. The film only relaxes about the defect, and isn't melted or annealed with it, so an impurity that was there during growth may be bonded otherwise. Our plane-wave PAW DFT code relaxed each charge at fixed volume and spin, first in r²SCAN (500 eV) from distorted starts and from the neighbouring charges' structures, and then in HSE06 (450 eV) from the best of those, at Γ. Spin–orbit coupling and zero-point motion are left out. Charged cells have Kumagai and Oba's correction, and vertical levels that of Gake et al., both in our own code, with the film's dielectric constants from perturbation theory in r²SCAN, at Γ in one to three of its cells.", "known_error": "In our tests, mostly on vacancies, H and main-group guests in oxides and nitrides, a site's thermodynamic level in HSE06 moved by 0.05 eV in VASP at the same structures (root mean square), by 0.2 in a cell four times as large, and by 0.2 with 60% more starts, which moved a mean of six sites by 0.1. Most hardly moved, and a few by 1 eV or more. Those starts moved HSE06's vertical levels by 0.4 eV, and formation energies in both HSE06 and r²SCAN by 0.2, apart from two sites in Si₃N₄. Where we compared them, HSE06's gaps of such cells lay from about 1.5 eV under measured ones (SiO₂ and AlN) to about 1 over (Nb₂O₅), so whether a level near an edge is in a real film's gap isn't settled.", "check_against_measurements": "In HSE06, eleven vertical levels in amorphous oxides were 0.9 eV from measured absorption, photoemission and detrapping energies (root mean square), which misses our bar of 0.6, though an absorption also has the attraction that these leave out. The error in a change was 1.2 eV, against 2.1 for predicting none. HSE06's thermodynamic levels in two silicate glasses failed against redox potentials in melts: under 80% of pairs were in order, and changes were worse than predicting none. A melt compensates each charge and these cells don't, and the errors follow the defect's charge, by about 1 eV for each unit.", "warnings": ["Some of these results are doubtful; see the notes after them."], "definitions": "A level is the Fermi level at which two relaxed charges are equal in energy, whatever barrier lies between them. A vertical level keeps the atoms of its first charge, and has no attraction between electron and hole. Each method's edges are its own highest filled and lowest empty levels of the same cell with nothing added. They can be tail states, and they and the film's own traps can lie on the miscoordinated atoms that a fast quench leaves. U is the level at which a charge gains an electron less that at which it loses one. It is given only at sites where every carrier is on or beside the defect, and the spin on the Ag changes in both steps with no bond between anions made or broken, so its mean needn't be the difference of the mean levels. A carrier counts as spread if under about half of it lies in a sphere of 15 atoms' volume. So small a cell can't hold a shallow, hydrogen-like state. A state with no unpaired electron is spin-restricted. Each method has its own state of each charge, which is the lowest that it found, except that one with a spread carrier has to be 0.7 eV lower to count, and one with a carrier trapped elsewhere 0.5 eV. Charges that weren't tried can be lower, as the film itself can trap further carriers. A bond is any contact within 0.45 Å of the covalent radii's sum that no third atom bridges at over 80°. Formation energies have the Fermi level at the method's own valence edge, and exchange atoms with fcc Ag and bcc Nb. They leave out what the glass itself gained, where undoing the defect shows a gain. If the Ag held all the change, its formal valence would be the charge plus 5. An atom's spin or share is that in its Voronoi cell.", "charges_tried": ["0", "−1", "−2", "−3", "−4"], "site": "6 of 6", "place_angstrom": [7.23, 8.33, 1.03], "bonds_of_the_Nb_that_was_there_in_r2scan": "O at 1.86, O at 1.87, O at 1.89, O at 2.09, O at 2.09, O at 2.19 Å", "the_host_cells_atoms_by_number_of_bonds_in_r2scan": {"Nb": {"5": 9, "6": 20, "7": 1}, "O": {"2": 53, "3": 22}}, "structure_before_relaxing_made_from_the_r2scan_host": {"lattice_angstrom": [[11.808, 0.078, 0.172], [0.081, 12.061, 0.189], [0.17, 0.193, 11.564]], "positions_angstrom": {"Nb1": [1.4, 2.1, 8.36], "Nb2": [10.5, 6.53, 1.92], "Nb3": [9.65, 1.28, 10.69], "Nb4": [4.35, 5.59, 1.29], "Nb5": [10.53, -0.18, 7.41], "Nb6": [2.66, 8.62, 11.53], "Nb7": [7.25, 11.59, 5.54], "Nb8": [3.78, 3.42, 11.04], "Nb9": [8.13, 6.07, 8.19], "Nb10": [0.38, 10.86, 0.09], "Nb11": [7.42, 11.78, 2.17], "Nb12": [10.66, 3.67, 7.76], "Nb13": [3.9, 12.07, 6.89], "Nb14": [3.47, 6.8, 9.14], "Nb15": [1.7, 10.19, 8.16], "Nb16": [0.68, 6.82, 7.58], "Nb17": [5.21, 10.24, 10.02], "Nb18": [7.76, 9.81, 8.14], "Nb19": [9.31, 5.23, 4.68], "Nb20": [3.85, 11.84, 0.8], "Nb21": [2.68, 10.87, 4.25], "Nb22": [6.18, 6.66, 3.49], "Nb23": [5.4, 8.5, 6.5], "Nb24": [10.26, 8.27, 10.38], "Nb25": [0.39, 8.08, 4.06], "Nb26": [10.78, 11.49, 3.69], "Nb27": [6.91, 3.83, 10.69], "Nb28": [8.99, 3.09, 1.9], "Nb29": [9.76, 2.01, 5.07], "O30": [9.65, 0.31, 9.01], "O31": [8.76, 11.16, 7.08], "O32": [6.53, 8.37, 2.99], "O33": [4.56, 5.55, 3.13], "O34": [7.86, 4.0, 0.78], "O35": [9.3, 9.25, 8.92], "O36": [8.95, 4.15, 8.1], "O37": [3.13, 1.52, 7.48], "O38": [3.54, 11.09, 2.6], "O39": [8.52, 8.05, 11.17], "O40": [2.12, 8.45, 7.82], "O41": [8.92, 11.32, 3.78], "O42": [4.06, 8.52, 9.94], "O43": [11.63, 10.32, 7.73], "O44": [5.38, 2.93, 10.02], "O45": [1.07, 11.57, 3.88], "O46": [8.59, 12.14, 0.4], "O47": [10.52, 1.47, 3.41], "O48": [10.65, 0.1, 5.48], "O49": [1.2, 9.24, 1.0], "O50": [8.76, 3.35, 3.97], "O51": [7.39, 7.77, 7.79], "O52": [10.42, 3.85, 5.63], "O53": [1.55, 10.18, 10.07], "O54": [5.68, 9.51, 8.2], "O55": [1.85, -0.2, 0.31], "O56": [0.6, 7.28, 5.76], "O57": [7.88, 1.55, 2.22], "O58": [11.63, 7.89, 9.05], "O59": [11.06, 9.59, 4.28], "O60": [0.93, 3.16, 7.03], "O61": [9.0, 7.5, 2.02], "O62": [0.61, 0.41, 8.04], "O63": [2.15, 5.81, 8.1], "O64": [5.83, 7.07, 5.28], "O65": [11.31, 5.48, 7.65], "O66": [4.27, 9.58, 5.63], "O67": [11.33, 2.8, 9.3], "O68": [7.06, 9.7, 6.09], "O69": [6.43, 11.58, 3.91], "O70": [2.22, 11.02, 6.42], "O71": [6.16, 9.24, 11.4], "O72": [7.09, 10.8, 9.58], "O73": [10.04, 2.34, 0.6], "O74": [3.72, 12.33, 5.03], "O75": [10.76, 6.7, 0.09], "O76": [7.69, 5.64, 3.65], "O77": [3.58, 10.91, 8.48], "O78": [8.21, 2.59, 10.23], "O79": [10.92, 9.77, 11.18], "O80": [10.13, 4.73, 2.36], "O81": [9.44, 6.61, 9.2], "O82": [2.89, 4.44, 0.81], "O83": [3.63, 1.73, 0.57], "O84": [8.56, 5.84, 6.23], "O85": [6.29, 6.77, 12.87], "O86": [10.43, 6.61, 4.22], "O87": [5.85, 12.08, 6.72], "O88": [8.09, 1.23, 5.4], "O89": [7.86, 10.03, 1.57], "O90": [5.8, 11.97, 1.4], "O91": [12.19, 7.25, 2.57], "O92": [4.55, 7.18, 7.61], "O93": [3.89, 10.16, 11.7], "O94": [3.44, 7.24, 1.1], "O95": [5.35, 4.08, 0.52], "O96": [11.53, 12.59, 11.05], "O97": [1.99, 9.0, 4.07], "O98": [11.13, 11.21, 1.91], "O99": [4.16, 5.46, 10.14], "O100": [2.41, 2.93, 9.84], "O101": [6.97, 5.29, 9.54], "O102": [1.99, 7.28, 10.41], "O103": [4.86, 12.02, 10.57], "O104": [10.28, 1.85, 7.01], "Ag105": [7.23, 8.33, 1.03]}}, "gap_in_hse06_ev": 4.32, "gap_in_r2scan_ev": 3.23, "levels": [{"charges": "0/−1", "above_valence_edge_in_hse06_ev": 1.86, "below_conduction_edge_in_hse06_ev": 2.46, "above_valence_edge_in_r2scan_ev": 1.04, "notes_on_hse06": ["Here the spin changes on the atoms beside the Ag, and hardly on the Ag itself."]}, {"charges": "−1/−2", "above_valence_edge_in_hse06_ev": 2.29, "below_conduction_edge_in_hse06_ev": 2.02, "above_valence_edge_in_r2scan_ev": 1.14, "notes_on_hse06": ["Here the spin changes on the atoms beside the Ag, and hardly on the Ag itself."]}, {"charges": "−2/−3", "above_valence_edge_in_hse06_ev": 1.96, "below_conduction_edge_in_hse06_ev": 2.36, "above_valence_edge_in_r2scan_ev": 1.35}, {"charges": "−3/−4", "above_valence_edge_in_hse06_ev": 2.14, "below_conduction_edge_in_hse06_ev": 2.18, "above_valence_edge_in_r2scan_ev": 1.61}, {"charges": "−1/−3", "above_valence_edge_in_hse06_ev": 2.13, "below_conduction_edge_in_hse06_ev": 2.19, "above_valence_edge_in_r2scan_ev": 1.25}], "vertical_levels": [{"from_charge": "−2", "to_charge": "−3", "above_valence_edge_in_hse06_ev": 3.44, "below_conduction_edge_in_hse06_ev": 0.88}, {"from_charge": "−3", "to_charge": "−2", "above_valence_edge_in_hse06_ev": 0.51, "below_conduction_edge_in_hse06_ev": 3.81}, {"from_charge": "−3", "to_charge": "−4", "above_valence_edge_in_hse06_ev": 3.34, "below_conduction_edge_in_hse06_ev": 0.98}, {"from_charge": "−4", "to_charge": "−3", "above_valence_edge_in_hse06_ev": 1.12, "below_conduction_edge_in_hse06_ev": 3.2}], "u_by_charge_in_hse06_ev": {"−3": 0.18}, "states_in_hse06": [{"charge": "0", "unpaired_electrons": 0, "carriers": "on or beside the defect", "lowest_of_the_charges_tried_at_fermi_levels": "below 1.86 eV", "formation_energy_in_r2scan_ev": 11.94, "bonds_of_the_added_Ag": "O at 2.31, O at 2.35, O at 2.46, O at 2.48 Å", "new_bonds_between_anions": ["O32–O71 at 1.39 Å", "O71–O89 at 1.41 Å"], "other_minima": [{"uncorrected_energy_over_this_in_hse06_ev": 0.6, "unpaired_electrons": 0}], "unpaired_electrons_tried_in_either_method": [0, 2, 4], "starts": {"HSE06": 3, "r²SCAN": 42}, "largest_force_ev_per_angstrom": 0.032, "relaxed_positions_of_atoms_that_moved_over_0.15_angstrom": {"Nb2": [10.84, 6.59, 1.68], "Nb3": [9.7, 1.25, 10.83], "Nb7": [7.18, 11.65, 5.78], "Nb9": [8.22, 5.97, 8.28], "Nb11": [7.44, 11.89, 2.27], "Nb13": [3.76, 12.11, 6.73], "Nb14": [3.52, 6.75, 8.96], "Nb16": [0.66, 6.93, 7.47], "Nb17": [4.91, 10.31, 9.78], "Nb18": [7.7, 9.6, 8.3], "Nb21": [2.6, 10.71, 4.16], "Nb22": [6.36, 6.81, 3.23], "Nb23": [5.35, 8.6, 6.31], "Nb24": [10.41, 8.13, 10.58], "Nb25": [0.19, 7.92, 3.86], "Nb26": [10.81, 11.34, 3.82], "Nb28": [8.97, 3.25, 1.89], "O30": [9.6, 0.45, 9.08], "O31": [8.63, 11.07, 7.4], "O32": [7.2, 8.55, 2.97], "O33": [4.76, 5.56, 3.18], "O35": [9.06, 9.14, 9.42], "O36": [9.07, 4.15, 8.2], "O38": [3.48, 10.94, 2.57], "O39": [9.42, 7.51, 12.05], "O40": [2.03, 8.56, 7.77], "O41": [8.98, 11.31, 3.47], "O42": [4.28, 8.44, 9.9], "O43": [11.5, 10.36, 7.93], "O47": [10.64, 1.42, 3.6], "O48": [10.42, -0.03, 5.59], "O49": [1.29, 9.09, 0.93], "O53": [1.71, 10.15, 10.07], "O54": [5.68, 9.61, 8.02], "O55": [1.94, -0.33, 0.29], "O56": [0.5, 7.44, 5.71], "O59": [11.05, 9.68, 4.54], "O61": [10.59, 8.17, 2.61], "O63": [2.18, 5.92, 7.87], "O64": [5.76, 7.38, 4.92], "O66": [4.15, 9.66, 5.51], "O69": [6.56, 11.78, 4.1], "O71": [6.77, 9.79, 13.82], "O72": [6.8, 10.22, 9.97], "O75": [11.56, 6.76, 0.01], "O76": [7.78, 5.77, 3.54], "O79": [11.06, 9.72, 11.17], "O80": [10.05, 4.89, 2.2], "O81": [9.37, 6.57, 9.45], "O84": [8.38, 5.69, 6.28], "O85": [6.1, 6.93, 12.9], "O86": [10.44, 6.5, 4.54], "O87": [5.74, 12.14, 6.81], "O88": [8.12, 1.22, 5.55], "O89": [7.56, 10.09, 1.35], "O90": [5.71, 12.09, 1.57], "O91": [12.45, 6.62, 2.79], "O92": [4.6, 7.28, 7.44], "O93": [4.13, 10.04, 11.67], "O95": [5.3, 4.22, 0.42], "O97": [1.78, 8.95, 3.88], "O98": [11.36, 11.1, 2.02], "O99": [4.1, 5.32, 9.84], "O102": [2.17, 7.31, 10.23], "O104": [10.44, 1.85, 7.01], "Ag105": [7.12, 8.13, -0.07]}}, {"charge": "−1", "unpaired_electrons": 1, "carriers": "on or beside the defect", "lowest_of_the_charges_tried_at_fermi_levels": "above 1.86 eV and below 2.13 eV", "formation_energy_in_r2scan_ev": 12.99, "correction_included_in_hse06_ev": 0.02, "bonds_of_the_added_Ag": "O at 2.24, O at 2.33, O at 2.41 Å", "new_bonds_between_anions": ["O71–O89 at 1.29 Å"], "atoms_with_most_spin": [{"atom": "O71", "spin": 0.51, "from_the_added_atom_angstrom": 2.4, "bonds": "O at 1.29, Nb at 2.14, Ag at 2.41 Å"}, {"atom": "O89", "spin": 0.49, "from_the_added_atom_angstrom": 3.1, "bonds": "O at 1.29, Nb at 2.08 Å"}], "other_minima": [{"uncorrected_energy_over_this_in_hse06_ev": 0.23, "unpaired_electrons": 1}, {"uncorrected_energy_over_this_in_hse06_ev": 0.92, "unpaired_electrons": 1}, {"uncorrected_energy_over_this_in_hse06_ev": 1.19, "unpaired_electrons": 1}, {"uncorrected_energy_over_this_in_hse06_ev": 2.1, "unpaired_electrons": 1, "carriers": "some trapped elsewhere in the film"}], "unpaired_electrons_tried_in_either_method": [1, 3], "starts": {"HSE06": 5, "r²SCAN": 34}, "largest_force_ev_per_angstrom": 0.026, "relaxed_positions_of_atoms_that_moved_over_0.15_angstrom": {"Nb1": [1.48, 2.14, 8.23], "Nb2": [10.78, 6.63, 1.65], "Nb3": [9.7, 1.29, 10.83], "Nb4": [4.25, 5.51, 1.42], "Nb5": [10.45, -0.1, 7.52], "Nb9": [8.2, 5.98, 8.34], "Nb10": [0.43, 10.86, 0.25], "Nb11": [7.52, 11.86, 2.31], "Nb13": [3.9, 12.11, 6.67], "Nb15": [1.63, 10.33, 8.19], "Nb16": [0.66, 6.98, 7.49], "Nb17": [4.92, 10.34, 9.76], "Nb18": [7.69, 9.64, 8.28], "Nb19": [9.18, 5.31, 4.78], "Nb20": [4.01, 11.83, 0.85], "Nb21": [2.62, 10.66, 4.18], "Nb22": [6.2, 6.83, 3.29], "Nb23": [5.4, 8.52, 6.29], "Nb24": [10.39, 8.21, 10.57], "Nb25": [0.15, 7.9, 3.86], "Nb26": [10.87, 11.4, 3.87], "Nb28": [8.99, 3.28, 1.94], "O30": [9.61, 0.48, 9.09], "O31": [8.72, 11.04, 7.35], "O32": [6.27, 8.5, 2.95], "O34": [7.72, 3.99, 0.89], "O35": [9.03, 9.18, 9.45], "O36": [9.09, 4.2, 8.26], "O37": [3.14, 1.55, 7.28], "O38": [3.47, 10.92, 2.59], "O39": [9.4, 7.58, 12.07], "O40": [2.01, 8.61, 7.81], "O41": [8.88, 11.44, 3.91], "O42": [4.29, 8.48, 9.93], "O43": [11.54, 10.4, 7.93], "O47": [10.57, 1.52, 3.59], "O48": [10.53, 0.08, 5.61], "O53": [1.72, 10.25, 10.07], "O54": [5.7, 9.64, 7.99], "O55": [1.91, -0.33, 0.4], "O56": [0.51, 7.5, 5.74], "O59": [11.04, 9.72, 4.53], "O61": [10.55, 8.19, 2.66], "O63": [2.17, 5.96, 7.92], "O66": [4.2, 9.53, 5.42], "O67": [11.51, 2.88, 9.23], "O71": [7.5, 10.27, 12.69], "O72": [6.8, 10.29, 9.93], "O74": [3.7, 12.27, 4.89], "O75": [11.53, 6.8, 0.01], "O76": [7.89, 6.04, 3.55], "O78": [8.17, 2.57, 10.37], "O80": [10.07, 4.9, 2.14], "O81": [9.36, 6.6, 9.49], "O82": [2.8, 4.38, 0.69], "O84": [8.35, 5.74, 6.35], "O85": [6.09, 6.58, 12.86], "O86": [10.48, 6.5, 4.6], "O89": [8.37, 10.01, 1.89], "O90": [5.73, 12.12, 1.54], "O91": [12.42, 6.65, 2.78], "O92": [4.58, 7.32, 7.52], "O93": [4.15, 10.07, 11.69], "O95": [5.22, 4.0, 0.51], "O97": [1.75, 8.95, 3.88], "O98": [11.22, 11.17, 2.05], "O99": [4.12, 5.37, 9.9], "O100": [2.47, 2.89, 9.71], "O102": [2.15, 7.38, 10.26], "Ag105": [7.0, 7.94, 0.09]}}, {"charge": "−2", "unpaired_electrons": 0, "carriers": "on or beside the defect", "formation_energy_in_r2scan_ev": 14.13, "correction_included_in_hse06_ev": 0.07, "bonds_of_the_added_Ag": "O at 1.92, O at 1.93, O at 1.96, O at 2.01 Å", "other_minima": [{"uncorrected_energy_over_this_in_hse06_ev": 0.22, "unpaired_electrons": 0}, {"uncorrected_energy_over_this_in_hse06_ev": 0.47, "unpaired_electrons": 2}, {"uncorrected_energy_over_this_in_hse06_ev": 1.62, "unpaired_electrons": 2, "carriers": "some trapped elsewhere in the film"}], "unpaired_electrons_tried_in_either_method": [0, 2], "starts": {"HSE06": 5, "r²SCAN": 36}, "largest_force_ev_per_angstrom": 0.046, "relaxed_positions_of_atoms_that_moved_over_0.15_angstrom": {"Nb1": [1.57, 2.16, 8.2], "Nb2": [10.75, 6.67, 1.73], "Nb4": [4.16, 5.55, 1.37], "Nb10": [0.24, 10.74, 0.16], "Nb11": [7.29, 11.93, 2.17], "Nb12": [10.83, 3.75, 7.72], "Nb13": [3.95, 12.03, 6.72], "Nb16": [0.6, 7.01, 7.51], "Nb21": [2.52, 10.8, 4.2], "Nb24": [10.22, 8.12, 10.6], "Nb25": [0.15, 8.0, 3.89], "Nb28": [8.93, 3.25, 1.89], "O30": [9.71, 0.49, 9.05], "O31": [8.89, 11.09, 7.21], "O32": [6.66, 8.32, 3.24], "O34": [7.76, 4.11, 0.77], "O35": [9.03, 9.18, 9.43], "O36": [9.15, 4.19, 8.23], "O37": [3.22, 1.52, 7.27], "O39": [9.32, 7.64, 12.13], "O43": [11.64, 10.44, 7.88], "O51": [7.56, 7.71, 7.78], "O54": [5.79, 9.4, 8.23], "O56": [0.47, 7.54, 5.74], "O57": [7.88, 1.72, 2.19], "O58": [11.47, 7.89, 9.0], "O59": [11.07, 9.77, 4.56], "O60": [1.04, 3.22, 6.88], "O61": [10.54, 8.27, 2.66], "O62": [0.75, 0.48, 8.03], "O63": [2.09, 5.93, 7.95], "O65": [11.3, 5.59, 7.54], "O67": [11.6, 2.93, 9.21], "O71": [6.45, 9.15, 11.01], "O72": [7.02, 11.04, 9.35], "O73": [10.01, 2.49, 0.62], "O74": [3.74, 12.23, 4.91], "O75": [11.41, 6.77, 0.03], "O80": [9.99, 5.0, 2.29], "O81": [9.33, 6.57, 9.53], "O84": [8.41, 5.64, 6.28], "O85": [6.03, 6.91, 13.04], "O86": [10.4, 6.6, 4.55], "O89": [7.57, 10.22, 1.62], "O90": [5.69, 12.24, 1.47], "O91": [12.4, 6.71, 2.81], "O93": [4.06, 9.99, 11.82], "O94": [3.27, 7.15, 1.05], "O95": [5.25, 4.26, 0.43], "O97": [1.78, 9.02, 3.91], "O99": [4.04, 5.39, 9.96], "O100": [2.55, 2.92, 9.69], "O101": [6.91, 5.21, 9.38], "O103": [4.82, 11.89, 10.65], "Ag105": [6.61, 8.57, 1.34]}}, {"charge": "−3", "unpaired_electrons": 1, "carriers": "on or beside the defect", "lowest_of_the_charges_tried_at_fermi_levels": "above 2.13 eV and below 2.14 eV", "formation_energy_in_r2scan_ev": 15.48, "correction_included_in_hse06_ev": 0.15, "bonds_of_the_added_Ag": "O at 2.04, O at 2.17, O at 2.19, O at 2.19, O at 2.29 Å", "atoms_with_most_spin": [{"atom": "Ag105", "spin": 0.53}, {"atom": "O32", "spin": 0.13, "from_the_added_atom_angstrom": 2.2, "bonds": "Nb at 1.77, Ag at 2.17 Å"}, {"atom": "O89", "spin": 0.12, "from_the_added_atom_angstrom": 2.0, "bonds": "Nb at 1.76, Ag at 2.04 Å"}], "unpaired_electrons_tried_in_either_method": [1], "starts": {"HSE06": 1, "r²SCAN": 18}, "largest_force_ev_per_angstrom": 0.041, "relaxed_positions_of_atoms_that_moved_over_0.15_angstrom": {"Nb1": [1.54, 2.21, 8.14], "Nb2": [10.72, 6.64, 1.71], "Nb12": [10.81, 3.8, 7.67], "Nb13": [3.92, 12.06, 6.7], "Nb16": [0.61, 7.05, 7.49], "Nb17": [5.28, 10.11, 10.05], "Nb21": [2.51, 10.81, 4.17], "Nb22": [6.03, 6.69, 3.52], "Nb24": [10.26, 8.22, 10.56], "Nb25": [0.1, 8.01, 3.86], "O30": [9.71, 0.47, 9.01], "O31": [8.9, 11.11, 7.14], "O32": [5.89, 8.39, 3.06], "O33": [4.46, 5.47, 3.21], "O35": [9.03, 9.22, 9.42], "O36": [9.13, 4.22, 8.21], "O37": [3.2, 1.57, 7.21], "O39": [9.27, 7.64, 12.1], "O41": [8.89, 11.48, 3.9], "O43": [11.63, 10.49, 7.81], "O45": [1.04, 11.75, 3.82], "O47": [10.44, 1.66, 3.42], "O48": [10.66, 0.27, 5.47], "O50": [8.65, 3.49, 3.95], "O56": [0.48, 7.61, 5.73], "O58": [11.48, 7.95, 9.0], "O59": [11.03, 9.82, 4.5], "O60": [1.02, 3.27, 6.81], "O61": [10.47, 8.24, 2.66], "O62": [0.72, 0.54, 7.97], "O63": [2.07, 5.95, 7.94], "O65": [11.29, 5.64, 7.51], "O67": [11.61, 3.0, 9.16], "O71": [6.44, 9.28, 11.01], "O72": [7.03, 11.1, 9.26], "O74": [3.74, 12.23, 4.88], "O75": [11.35, 6.72, 0.01], "O76": [7.79, 6.08, 3.58], "O77": [3.56, 11.0, 8.34], "O80": [10.0, 4.97, 2.3], "O81": [9.35, 6.61, 9.47], "O84": [8.38, 5.69, 6.27], "O85": [6.17, 6.57, 12.95], "O86": [10.45, 6.62, 4.59], "O89": [7.85, 10.07, 1.87], "O91": [12.38, 6.74, 2.77], "O93": [3.97, 10.04, 11.74], "O94": [3.38, 7.1, 1.05], "O97": [1.73, 9.04, 3.88], "O99": [4.08, 5.36, 9.95], "O100": [2.55, 2.9, 9.66], "Ag105": [7.21, 8.2, 1.34]}}, {"charge": "−4", "unpaired_electrons": 0, "carriers": "on or beside the defect", "lowest_of_the_charges_tried_at_fermi_levels": "above 2.14 eV", "formation_energy_in_r2scan_ev": 17.09, "correction_included_in_hse06_ev": 0.36, "bonds_of_the_added_Ag": "O at 2.20, O at 2.21, O at 2.23, O at 2.38, O at 2.55 Å", "unpaired_electrons_tried_in_either_method": [0, 2], "starts": {"HSE06": 1, "r²SCAN": 13}, "largest_force_ev_per_angstrom": 0.022, "relaxed_positions_of_atoms_that_moved_over_0.15_angstrom": {"Nb1": [1.55, 2.22, 8.12], "Nb2": [10.8, 6.57, 1.67], "Nb4": [4.24, 5.48, 1.45], "Nb5": [10.54, -0.01, 7.43], "Nb12": [10.82, 3.81, 7.66], "Nb13": [3.93, 12.04, 6.7], "Nb16": [0.66, 7.04, 7.48], "Nb19": [9.18, 5.39, 4.68], "Nb21": [2.5, 10.81, 4.16], "Nb22": [6.03, 6.78, 3.44], "Nb23": [5.55, 8.44, 6.48], "Nb24": [10.32, 8.16, 10.55], "Nb25": [0.16, 7.95, 3.83], "Nb26": [10.77, 11.44, 3.83], "O30": [9.69, 0.51, 9.0], "O31": [8.93, 11.1, 7.15], "O32": [5.8, 8.44, 3.11], "O33": [4.37, 5.55, 3.28], "O35": [9.05, 9.2, 9.45], "O36": [9.13, 4.22, 8.2], "O37": [3.21, 1.56, 7.2], "O38": [3.41, 11.0, 2.57], "O39": [9.43, 7.47, 12.08], "O41": [8.88, 11.51, 3.99], "O43": [11.63, 10.5, 7.81], "O45": [1.01, 11.74, 3.84], "O47": [10.41, 1.72, 3.41], "O48": [10.68, 0.3, 5.47], "O49": [1.21, 9.11, 0.92], "O50": [8.62, 3.54, 3.97], "O51": [7.55, 7.73, 7.81], "O54": [5.8, 9.4, 8.21], "O56": [0.53, 7.58, 5.73], "O59": [11.01, 9.79, 4.5], "O60": [1.03, 3.27, 6.78], "O61": [10.6, 8.2, 2.61], "O62": [0.72, 0.55, 7.97], "O63": [2.13, 5.95, 7.91], "O65": [11.31, 5.65, 7.51], "O66": [4.36, 9.48, 5.7], "O67": [11.63, 3.02, 9.14], "O69": [6.4, 11.67, 4.03], "O71": [6.42, 9.35, 10.98], "O72": [7.05, 11.12, 9.23], "O74": [3.74, 12.22, 4.88], "O75": [11.5, 6.65, 0.01], "O76": [7.84, 6.2, 3.57], "O77": [3.57, 10.99, 8.35], "O80": [10.07, 4.92, 2.3], "O81": [9.38, 6.58, 9.46], "O82": [2.82, 4.31, 0.72], "O83": [3.53, 1.65, 0.47], "O84": [8.37, 5.7, 6.29], "O85": [6.08, 6.49, 13.0], "O86": [10.47, 6.63, 4.6], "O88": [8.08, 1.34, 5.55], "O89": [7.87, 10.15, 1.98], "O90": [5.69, 11.96, 1.5], "O91": [12.47, 6.66, 2.83], "O94": [3.33, 7.1, 1.04], "O96": [11.43, 12.51, 11.13], "O97": [1.74, 9.04, 3.88], "O99": [4.09, 5.35, 9.95], "O100": [2.55, 2.91, 9.63], "O102": [2.04, 7.3, 10.27], "O104": [10.35, 1.99, 6.99], "Ag105": [7.33, 8.18, 1.08]}}], "notes_on_the_results": {"warnings": ["A later check found that this learned potential's quench tends to leave Nb₂O₅ too open. We haven't tested how that affects the defects."]}}